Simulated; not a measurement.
{"formula": "Ta3Nb4Zn", "space_group": "P4/mmm", "property": "optical response and colour of a metal", "method": {"name": "r²SCAN", "program": "dft", "known_error": "In our tests on 21 metals, its reflectance near 633 nm missed the measured one by 4 percentage points in the median, but by 19 to 28 in copper, TiN and AuAl₂, and in an earlier test by 38 in VN."}, "notes": ["The spectrum is that of independent particles, without local fields or spin–orbit coupling. The free electrons' damping isn't calculated, but taken as 0.1 eV. The transitions between bands are smeared by 0.1 eV, and their lifetimes, which would smooth peaks and dips, are left out.", "A reflectance is a flat surface's at normal incidence, and the colour is that of its mirror reflection in daylight. They and ε are means over polarisations. The film is free-standing and has that mean ε, and the sunlight is AM1.5G. The sphere is far smaller than the wavelength, and a value for a range is a mean over photon energy.", "The lowest plasmon is taken as the first energy at which ε₁ rises through zero with an ε₂ under 2, or under 5 if that zero is sharp. The strongest peak of energy loss can lie far higher. Over 8 eV ε₁ often grazes zero, so the plasmon can be many eV wide, and another zero could have counted. Its energy hasn't been tested against measurement."], "structure": {"cell": {"a": 3.336, "c": 12.57}, "sites": [["Ta", "1a", 0, 0, 0], ["Ta", "2g", 0, 0, 0.2586], ["Nb", "2h", 0.5, 0.5, 0.1309], ["Nb", "2h", 0.5, 0.5, 0.3861], ["Zn", "1b", 0, 0, 0.5]], "relaxed_in": "r²SCAN", "starting_structure": "a calculated one from the Alexandria database"}, "values": {"unscreened_plasma_energy_of_free_electrons_eV": 5.64, "least_unscreened_plasma_energy_over_polarisations_eV": 3.83, "polarisation_of_plasmon_and_onset": "across c", "lowest_plasmon_eV": 20.29, "interband_onset_eV": null, "reflectance_percent": {"450 nm": 50, "550 nm": 59, "633 nm": 62, "650 nm": 63}, "permittivity_at_633_nm": {"ε1": -7.5, "ε2": 21}, "interband_ε2": {"0.5 eV": 99, "0.75 eV": 59, "1 eV": 43, "1.25 eV": 35, "1.5 eV": 27, "2 eV": 21, "3 eV": 16, "5 eV": 15}, "plasmonic_quality_−ε1/ε2_at_633_nm": 0.35, "colour_CIELAB": {"L*": 81, "a*": 0, "b*": 8, "C*": 8}, "sunlight_absorbed_by_an_opaque_piece_percent": 34, "daylight_through_a_10_nm_film_percent": 23, "width_of_hyperbolic_range_eV": 0.0, "absorption_of_a_small_sphere_in_water_um2_per_um3": {"400 to 700 nm": 15, "700 to 1350 nm": 4.0}, "mean_interband_ε2_from_800_to_2500_nm": 48}, "ground_state": {"method": "r²SCAN", "program": "dft", "energy_above_hull_meV_per_atom": 36, "magnetic_order": "none"}, "notes_on_the_results": {"notes": ["The free electrons' plasma energy is 5.64 eV (6.4 across c and 3.8 along c). The plasmon is given for light polarised across c, where the crystal conducts best. That polarisation's ε₁ first rises through zero at 2.69 eV, but with an ε₂ of 15 that is too damped to count as a plasmon. The lowest zero that is sharp, or has little loss, is the plasmon at 20.29 eV.", "For light polarised across c, the ε₂ of the transitions between bands is already over 1 at 0.3 eV, the lowest energy that is looked at, so no onset is given. A clear window, in which it stays under 1 just above the plasmon, is looked for only where the plasmon lies under 5 eV.", "At 633 nm, depending on the polarisation, it reflects 61% across c and 64% along c, a contrast of 3 points.", "The absorption of a small sphere of it in water has no strong, clear peak between 0.5 and 5 eV, but rises to 37 μm² per μm³ by 5 eV. The sphere's plasmon needs ε₁ near −3.5 and a small ε₂.", "From 2.69 eV to 3.33 eV, ε₁ is negative for one polarisation and positive for another, and that is the widest of several such stretches. But to count as hyperbolic it has to be larger in size than ε₂ in both, and no such range is 0.05 eV wide. Within that stretch it comes nearest at 3.04 eV, where ε is 1.4 + 15i across c and −2.3 + 17i along c."]}, "run_times": {"this_property": ["r²SCAN single point with independent-particle optics (8 atoms, 486 k-points, 131 bands, k·p interpolation between the k-points): 1.8 min on 4 vCPUs (AMD EPYC)."]}}